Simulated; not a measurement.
{"formula": "ZrNb2Mo", "space_group": "Immm", "property": "plasma frequency and Fermi velocity", "method": {"name": "r²SCAN", "program": "The DFT code and BoltzTraP2 26.3.1", "known_error": "In our tests on 28 metals, its plasma frequencies missed the measured ones by 13% in the median and were mostly too high, most of all in the magnets Fe and FeSn, at 1.7 and 2.6 times the measured."}, "notes": ["BoltzTraP2 interpolated the bands from 438 irreducible k-points. The sums over the Fermi surface are at 300 K, without spin–orbit coupling. The plasma frequency is Drude's, unscreened. All electrons are taken to have one mean free path λ, which isn't calculated. Correlations that make electrons heavier are left out."], "values": {"plasma_frequency_eV": 5.8, "rms_fermi_velocity_1e5_m_per_s": 4.75, "resistivity_times_mean_free_path_1e-16_ohm_m2": 7.47, "lowest_plasma_frequency_eV": 5.17, "highest_plasma_frequency_eV": 6.72, "resistivity_times_mean_free_path_along_best_axis_1e-16_ohm_m2": 5.29, "resistivity_times_mean_free_path_along_worst_axis_1e-16_ohm_m2": 9.91}, "structure": {"cell": {"a": 3.294, "b": 4.748, "c": 9.44}, "sites": [["Zr", "2a", 0, 0, 0], ["Nb", "4j", 0.5, 0, 0.2679], ["Mo", "2c", 0.5, 0.5, 0]], "relaxed_in": "r²SCAN", "starting_structure": "a calculated one from the Alexandria database"}, "ground_state": {"method": "r²SCAN", "program": "dft", "energy_above_hull_meV_per_atom": 61, "magnetic_order": "none"}, "notes_on_the_results": {"notes": ["The plasma frequency is 6.72 eV along a, 5.40 along b and 5.17 along c, with a root mean square of 5.80. On their own k-mesh, these sums have 1.05 states per eV and atom at the Fermi level.", "The resistivity times λ is 5.29 × 10⁻¹⁶ Ω m² along a, 8.96 along b and 9.91 along c, with a harmonic mean of 7.47."]}, "run_times": {"this_property": ["r²SCAN single point with band energies, 3 runs (4 atoms, 648 k-points): from 9 s (bands at 171 k-points) to 18 s (bands at 320 k-points) on 4 vCPUs (AMD EPYC), summing to 39 s.", "BoltzTraP2, band interpolation and Boltzmann transport, 2 runs (4 atoms, 6 bands): 11 s (171 irreducible k-points) and 11 s (438 irreducible k-points) on 4 vCPUs (AMD EPYC).", "Together these used 4.1 vCPU-minutes."]}}